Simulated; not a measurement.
{"formula": "CaAl4O7", "space_group": "Pmn2_1", "property": "dielectric response", "method": {"name": "r²SCAN perturbation theory, at 0 K", "program": "dft", "known_error": "In our tests against measurements, in r²SCAN, electronic permittivities of main-group and closed-shell compounds were typically 4% too high (65 crystals), and static ones under 20 were 4% off (85, mostly measured at room temperature)."}, "notes": ["The indices and the reflectance, at normal incidence, hold well below the gap and above the vibrations, and the polarisability is by Clausius and Mossotti's relation. A single permittivity is a mean over directions, and the single index and the reflectance follow from the mean electronic permittivity. The principal indices are listed lowest first, and the birefringence is their spread.", "Tensors have x along a and y in the plane of a and b, and a Born tensor is that of the atom at its site's listed position, with a row for each direction of the field. An element's sites are numbered in the structure's order.", "The listed frequencies are harmonic, at Γ and transverse, with each degenerate set given once. Stability away from Γ wasn't calculated.", "The remaining notes are on the crystal's structure and ground state.", "The gap in r²SCAN is typically 20 to 30% too narrow, by our tests."], "caution": "Some of these results are doubtful; see the notes after them.", "structure": {"cell": {"a": 12.684, "b": 5.12, "c": 4.906}, "sites": [["Ca", "2a", 0, 0.1583, 0], ["Al", "4b", 0.1191, 0.6723, 0.3609], ["Al", "4b", 0.2487, 0.1747, 0.3476], ["O", "2a", 0, 0.7952, 0.2428], ["O", "4b", 0.1323, 0.3427, 0.2716], ["O", "4b", 0.1339, 0.7286, 0.706], ["O", "4b", 0.2233, 0.8588, 0.2026]], "relaxed_in": "r²SCAN", "starting_structure": "a calculated one from the Alexandria database"}, "values": {"static_permittivity": 8.71, "electronic_permittivity": 2.62, "ionic_permittivity": 6.1, "refractive_index": 1.62, "principal_refractive_indices": [1.609, 1.616, 1.63], "birefringence": 0.02, "reflectance_below_the_gap": 0.056, "electronic_polarisability_Å3_per_formula_unit": 13.3, "static_permittivity_tensor": [[9.89, 0, 0], [0, 9.88, 0], [0, 0, 6.38]], "electronic_permittivity_tensor": [[2.61, 0, 0], [0, 2.66, 0], [0, 0, 2.59]], "born_charges_e": [{"site": "Ca", "mean": 2.44, "tensor": [[2.55, 0, 0], [0, 2.61, 0.05], [0, 0.04, 2.15]]}, {"site": "Al1", "mean": 2.52, "tensor": [[2.51, -0.02, 0.16], [-0.05, 2.54, 0.05], [0.04, 0.03, 2.5]]}, {"site": "Al2", "mean": 2.5, "tensor": [[2.41, 0.03, 0.12], [0, 2.45, -0.02], [0.01, -0.01, 2.64]]}, {"site": "O1", "mean": -1.81, "tensor": [[-2.23, 0, 0], [0, -1.78, 0.35], [0, 0.29, -1.42]]}, {"site": "O2", "mean": -1.81, "tensor": [[-1.9, 0.17, -0.25], [0.23, -2.14, -0.2], [-0.18, -0.15, -1.38]]}, {"site": "O3", "mean": -1.72, "tensor": [[-1.68, -0.08, -0.24], [-0.1, -1.42, -0.16], [-0.23, -0.17, -2.06]]}, {"site": "O4", "mean": -1.8, "tensor": [[-1.51, -0.31, 0.26], [-0.31, -1.84, -0.09], [0.24, -0.1, -2.06]]}], "infrared_active_frequencies_cm-1": [61, 92, 104, 140, 145, 153, 163, 164, 179, 181, 204, 230, 234, 237, 275, 291, 303, 317, 318, 350, 362, 394, 395, 406, 411, 413, 433, 454, 479, 534, 555, 614, 622, 632, 640, 654, 678, 698, 698, 715, 716, 726, 731, 747, 764, 831, 838, 852, 874, 903, 907, 969], "permittivity_that_each_adds": [1.0, 0.11, 1.09, 0.57, 0.87, 0.4, 0.01, 0.01, 0.0, 0.0, 0.03, 0.01, 0.01, 0.02, 0.01, 0.01, 0.09, 0.15, 0.1, 0.14, 0.14, 0.14, 0.0, 0.01, 0.0, 0.0, 0.03, 0.02, 0.0, 0.0, 0.0, 0.04, 0.0, 0.04, 0.09, 0.02, 0.06, 0.17, 0.03, 0.04, 0.01, 0.2, 0.08, 0.04, 0.03, 0.07, 0.0, 0.05, 0.05, 0.07, 0.04, 0.0], "other_optical_frequencies_cm-1": [56, 131, 175, 204, 229, 282, 324, 366, 377, 481, 623, 684, 708, 725, 818, 883, 930], "highest_polar_longitudinal_frequency_cm-1": 979}, "measured": ["Measured on CaAl4O7 (C2/c): refractive index 1.64 (single crystal, approximate, 0.4% Nd).", "Measured on CaAl4O7 (monoclinic, C2/c): size of the birefringence 0.035 (single crystal, at 589 nm).", "Measured on CaAl4O7 (C2/c): static permittivity 8.45 (powder, microwave dielectric measurement)."], "ground_state": {"method": "r²SCAN", "program": "dft", "energy_above_hull_meV_per_atom": 113, "magnetic_order": "none"}, "notes_on_the_results": {"notes": ["Of the 6.10 that the ions add to the mean permittivity, 1.09 comes from the vibration at 104 cm⁻¹ (kinetic energy 72% Ca and 21% O), 1.00 from that at 61 cm⁻¹ (56% O and 38% Al) and 0.87 from that at 145 cm⁻¹ (60% Ca, 24% O and 15% Al). The polar vibrations' mean frequency, weighted by what each adds and taken over inverse squares, is 113 cm⁻¹.", "The lowest optical vibration's kinetic energy is 46% O, 42% Al and 12% Ca, and the highest one's 63% O and 37% Al.", "In this method a strain lowers the structure's energy, so it is mechanically unstable, and these values are for it undistorted.", "The remaining notes are on the crystal's structure and ground state.", "Another structure of this formula, a measured one (COD 3500014) in space group C2/c, lies 110 meV per atom below the crystal."]}, "run_times": {"this_property": ["r²SCAN DFPT Γ-point phonons, permittivity and Born charges with their ground state (24 atoms, 32 k-points, further k-points of its own for the field's response): 72 s on 16 vCPUs (Intel Xeon)."]}}